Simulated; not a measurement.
{"formula": "MoNiIr", "space_group": "P2_1/m", "property": "plasma frequency and Fermi velocity", "method": {"name": "r²SCAN", "program": "The DFT code and BoltzTraP2 26.3.1", "known_error": "In our tests on 28 metals, its plasma frequencies missed the measured ones by 13% in the median and were mostly too high, most of all in the magnets Fe and FeSn, at 1.7 and 2.6 times the measured."}, "notes": ["BoltzTraP2 interpolated the bands from 5486 irreducible k-points. The sums over the Fermi surface are at 300 K, without spin–orbit coupling. The plasma frequency is Drude's, unscreened. All electrons are taken to have one mean free path λ, which isn't calculated. Correlations that make electrons heavier are left out."], "values": {"plasma_frequency_eV": 4.23, "rms_fermi_velocity_1e5_m_per_s": 3.52, "resistivity_times_mean_free_path_1e-16_ohm_m2": 10.5, "lowest_plasma_frequency_eV": 3.69, "highest_plasma_frequency_eV": 4.91, "resistivity_times_mean_free_path_along_best_axis_1e-16_ohm_m2": 8.31, "resistivity_times_mean_free_path_along_worst_axis_1e-16_ohm_m2": 13.2}, "structure": {"cell": {"a": 4.612, "b": 4.313, "c": 4.645, "beta": 119.61}, "sites": [["Mo", "2e", 0.1834, 0.25, 0.1845], ["Ni", "2e", 0.8444, 0.25, 0.4976], ["Ir", "2e", 0.4916, 0.25, 0.8246]], "relaxed_in": "r²SCAN", "starting_structure": "a calculated one from the Alexandria database"}, "ground_state": {"method": "r²SCAN", "program": "dft", "energy_above_hull_meV_per_atom": 17, "magnetic_order": "none"}, "notes_on_the_results": {"notes": ["The plasma frequency is 4.91 eV along b, 3.99 at 17° from a and 3.69 at 17° from the normal to the ab plane, with a root mean square of 4.23. On their own k-mesh, these sums have 0.74 states per eV and atom at the Fermi level.", "The resistivity times λ is 8.31 × 10⁻¹⁶ Ω m² along b, 11.2 at 6° from a and 13.2 at 6° from the normal to the ab plane, with a harmonic mean of 10.5."]}, "run_times": {"this_property": ["r²SCAN single point with band energies (6 atoms, 630 k-points, bands at 260 k-points): 27 s on 4 vCPUs (AMD EPYC).", "r²SCAN single point with band energies, 10 runs (6 atoms, 630 k-points): from 9 s (bands at 320 k-points) to 18 s (bands at 960 k-points) on 16 vCPUs, summing to 2.2 min.", "BoltzTraP2, band interpolation and Boltzmann transport, 3 runs (6 atoms, 5 bands): from 5 s (260 irreducible k-points) to 25 s (1,920 irreducible k-points) on 4 vCPUs (AMD EPYC), summing to 38 s.", "BoltzTraP2, band interpolation and Boltzmann transport (6 atoms, 5 bands, 5,486 irreducible k-points): 69 s on 32 vCPUs (AMD EPYC).", "Together these used 76 vCPU-minutes."]}}